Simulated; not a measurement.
{"formula": "HgSnAs2", "space_group": "I-42d", "property": "band gap", "method": {"name": "HSE06, without phonons or spin–orbit coupling, but for the values that name the coupling", "program": "dft", "known_error": "In our tests HSE06 closed several narrow gaps, of up to 0.3 eV, and an optical one of 0.75 eV. A zero can also be false where the real crystal has a lower symmetry."}, "caution": "The crystal's structure or ground state is in some doubt; see the notes after the results.", "values": {"band_gap_eV": 0.0, "band_gap_with_spin_orbit_eV": 0.0}, "structure": {"cell": {"a": 6.12, "c": 11.998}, "sites": [["Hg", "4a", 0, 0, 0], ["Sn", "4b", 0, 0, 0.5], ["As", "8d", 0.2527, 0.25, 0.125]], "relaxed_in": "r²SCAN+rVV10", "starting_structure": "a calculated one, made by putting other elements into a structure from the Materials Project or the Crystallography Open Database and relaxing it with the learned potential PET-OMat"}, "ground_state": {"method": "r²SCAN+rVV10", "program": "dft", "energy_above_hull_meV_per_atom": 18, "band_gap_eV": 0.0, "band_gap_with_spin_orbit_eV": 0.0, "magnetic_order": "none"}, "notes_on_the_results": {"notes": ["The bands touch, cross or nearly do, so any gap is under 0.05 eV.", "The band edges aren't followed once the gap has closed, so how far the bands overlap or have crossed is unknown.", "When HSE06 is made self-consistent with spin–orbit coupling, any gap is still under 0.05 eV.", "The remaining notes are on the crystal's structure and ground state.", "The ground state's bands, in r²SCAN+rVV10, touch or overlap only slightly, and that functional can close a real gap."]}, "run_times": {"this_property": ["HSE06 single point with band energies (8 atoms, 75 k-points, bands at 3 k-points): 58 s on 16 vCPUs (Intel Xeon).", "HSE06+SOC single point with band energies, 3 runs (8 atoms, 75 k-points): from 4.3 min (bands at 1 k-point) to 5.2 min (bands at 9 k-points) on 32 vCPUs (AMD EPYC), summing to 14 min.", "Together these used 8.0 vCPU-hours."]}}